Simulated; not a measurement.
{"film": "amorphous ZnSnO₃", "gas": "H₂", "method": "Plane-wave PAW DFT in VASP 6.6.1, at Γ, in fixed periodic cells with one neutral molecule or atom of the gas. The learned potential PET-MAD-S 1.6, with D3, proposed the sites and paths, and chose the optimiser's steps. Any structure here was then relaxed on r²SCAN+rVV10's own forces, with a cutoff of 400 eV and VASP's standard PAW datasets for most non-metals. Those settings also gave the vibrations, and leave multiple bonds such as N₂'s about 1% too long. Energies are single points at those structures, with more accurate datasets and a cutoff of 600 eV, in r²SCAN+rVV10, rev-vdW-DF2, PBE0-D3(BJ) and r²SCAN. The last lacks long-range dispersion, and any of them may prefer another site or path than the first's. Spin is assumed to be absent. Energies have no zero-point or thermal term, unless they say so.", "cells": "The film is modelled by 6 periodic cells, with no surface, which were chosen from 8 for a low energy and a wide gap. First the learned potential PET-MAD-S 1.6 quenched them from the melt at a median of about 60 K/ps, with springs to keep hot anions from pairing. r²SCAN, in an earlier build of our DFT code, then aged each by keeping whichever of over 100 local disturbances lowered it, and r²SCAN+rVV10 relaxed it to zero stress. This case tried 5 of them, with their atoms relaxed again in VASP.", "check_against_measurements": "This case has no verdict of its own. r²SCAN+rVV10's medians, with zero-point energy, were compared with measurements by marks that were set beforehand. Plain, melt-quenched amorphous SiO₂ passes, against silica glass. For He, Ne, H₂, O₂, Ar and N₂ the barriers to diffusion are off by 0.11 eV (14%) on average, and the permeabilities, at 200 to 1,000 °C, by a factor of 5. With Kr too, the permeabilities' activation energies are off by 0.16 eV (19%). Ar's barriers are too high, and O₂'s and N₂'s too low. SiO₂ of ordinary density that was built by bond switching is too open: its permeabilities are about 30 times too high, and their activation energies just miss their mark of 25%. A looser set of four barriers to diffusion, whose real films may differ from these cells, is off by 44%, and misses its mark of 35%. He's in amorphous ZrSiO₄ is within 1%, and water's is too low by under 10% in SiO₂ and by about a quarter in porous SiCOH, but H₂'s in hydrogenated carbon is six times too high. Against membranes that probably have pores or defects, with no mark, the activation energies of He and H₂ in SiC:H are six to eight times too high, and in the most methylated SiCOH, He's is about 20% too high and CO₂'s a third of the measured one. So a deposited film may pass a gas far more easily than these cells do.", "known_errors": "These are of the barrier to permeation in r²SCAN+rVV10, with percentages of the values' mean size. A case's cells scatter by 0.42 eV (37%) on average, as a standard deviation, so a median of five is itself rough. In cells of 22 films, nearly all of light elements, eight k-points or single points in a second code (our DFT code) each moved it by under 0.01 eV (under 1%) on average. Relaxing at the final settings moved it by 0.02 eV (1%), mostly through one cell that fell by a fifth. In the learned potential, eight copies of the cell with one molecule lowered it by 0.04 eV (3%) on average, and by up to 0.12 eV, in the 20 that converged. A harder search from another seed gave the same value, to 0.03 eV, in 24 of 28 cells, a lower one in two, a higher one in one, and no path in one. ", "film_alone": {"atoms_in_a_cell": {"O": 63, "Sn": 21, "Zn": 21}, "density_g_per_cm3": 6.34, "median_gap_at_Γ_eV": {"r²SCAN+rVV10": 1.23, "rev-vdW-DF2": 0.78, "PBE0-D3(BJ)": 3.14, "r²SCAN": 1.27}}, "definitions": "A cell's path is the lowest that was found on which the gas can go on without end, in any one direction, through the periodic film. A window is a narrow place between two voids, and a top is a maximum of the energy along a path. The barrier to permeation is the highest top's energy minus the free gas's, and is negative where the whole path lies below that. The barrier to diffusion is that top's energy minus the cell's lowest site's, for a gas that has come to equilibrium among the sites. The gas has to stay whole, with no new covalent bond, though it may bind to a metal's ion, and H₂O, NH₃, HF and H₂ to any cation. Nothing here includes pinholes, cracks, grain boundaries, pores wider than a cell or transport after a reaction, any of which can carry far more in a real film. The potential searched the windows, dropping any hop in which the gas reacts, and it alone shows that a path joins up. DFT converged those of its tops that could be the highest, and their rivals, and then relaxed to both sides of the highest. A ring is a loop of the film's bonds at that top. The gas is followed in straight lines from the top to the minima on both sides, and may cross the smallest ring well before or after the top, which counts only if that ring is still whole. A larger ring is also named if one was found around the gas at the top. A top's lowest vibration is taken for the one along the path, and is left out. The gas's vibrations are harmonic, with the film held. One whose force constant is negative or under 0.05 eV/Å² is listed as soft, and is raised to that wherever it's used. The film's strain energy is that of its atoms as they stand, with the gas taken away, minus the relaxed film's. Two of the film's atoms count as bonded up to 0.33 Å beyond their covalent radii's sum, but not a metal to a metal, Si or Ge, nor two cations that only share an edge. A bond is listed as broken or made only if their distance also changes by more than 0.5 Å.", "cells_with_a_value": 3, "doubts": ["Some of these results are doubtful; see the notes after them."], "median_barrier_to_permeation_eV": {"r²SCAN+rVV10": 1.66, "rev-vdW-DF2": 1.71, "PBE0-D3(BJ)": 1.58, "r²SCAN": 1.79}, "methods_with_dispersion_agree_on_that": {"on_the_sign": true, "spread_eV": 0.13, "as_a_percent_of_r²SCAN+rVV10's": 8}, "median_barrier_to_diffusion_eV": {"r²SCAN+rVV10": 1.47, "rev-vdW-DF2": 1.4, "PBE0-D3(BJ)": 1.45, "r²SCAN": 1.45}, "r²SCAN+rVV10's_medians_with_the_gas's_zero-point_energy_eV": {"permeation": 1.85, "diffusion": 1.48}, "rough_permeability": {"about": "By transition-state theory at each cell's highest top alone: (kT/h) × (q_top/q_gas) × exp(−E/kT) × L²/(3V) ÷ RT. E is the barrier to permeation with no zero-point energy, L the path's repeat and V the cell's volume. q_top is the partition function of the gas's vibrations there, less the lowest, and q_gas the free ideal gas's in a unit volume, both from the bottoms of their wells. Every method takes r²SCAN+rVV10's vibrations. For a dilute gas, the flux through a film is this times the difference in pressure, divided by the thickness. It leaves out other paths and tops, tunnelling, the film's own motion and any change in the film on heating. It's therefore uncertain by a power of ten at best, and by many where the barrier is high, the film is cold or the cells differ.", "median_log10_of_mol_per_m_s_Pa": {"25 °C": {"r²SCAN+rVV10": -44.1, "rev-vdW-DF2": -44.9, "PBE0-D3(BJ)": -42.8, "r²SCAN": -46.3}, "200 °C": {"r²SCAN+rVV10": -32.9, "rev-vdW-DF2": -33.4, "PBE0-D3(BJ)": -32.1, "r²SCAN": -34.3}, "400 °C": {"r²SCAN+rVV10": -27.2, "rev-vdW-DF2": -27.6, "PBE0-D3(BJ)": -26.6, "r²SCAN": -28.2}}, "r²SCAN+rVV10's_in_each_cell": {"25 °C": [-44.1, -46.3, -42.6], "200 °C": [-32.9, -34.1, -31.9], "400 °C": [-27.2, -28.0, -26.4]}}, "by_cell": {"cell 2": {"search": "The potential tried 72 windows and relaxed 88 hops among 53 sites, in 59,336 force calls. The path repeats after 10.8 Å. DFT was run at 7 of its 16 tops, and at 1 of rival paths.", "highest_top": {"energy_above_the_free_gas_eV": {"r²SCAN+rVV10": 1.66, "rev-vdW-DF2": 1.71, "PBE0-D3(BJ)": 1.58, "r²SCAN": 1.79}, "r²SCAN+rVV10": {"zero-point_energy_above_the_free_gas's_eV": 0.19, "gas's_wavenumbers_per_cm": [740, 800, 860, 940, 4130], "gas's_bonds_Å": [0.751], "nearest_contacts_Å": "H···O 1.85, H···O 1.98, H···Zn 2.19, H···O 2.22, H···O 2.25, H···Zn 2.37", "gas's_Bader_charge": -0.02, "from_its_centre_to_the_untouched_film's_nearest_atom_Å": 1.52, "film's_largest_move_Å": "Zn 1.47", "film's_strain_energy_eV": 0.72, "part_of_that_which_stays_once_the_film_is_relaxed_without_the_gas_eV": 0.22, "film's_bonds_changed": {"broken": {"Zn–O": 2}, "made": {"Zn–O": 1}}, "gas's_atoms_from_its_centre_Å": "H 0.13 -0.15 0.32; H -0.13 0.15 -0.32", "film's_atoms_within_4_Å_of_that_centre": "Zn -0.58 1.69 1.28; O 1.15 1.86 0.37; O 0.69 -1.03 1.85; O -2.11 0.77 0.48; O -1.01 -0.04 -2.08; Zn -1.98 -1.19 0.60; O 1.75 -1.32 -0.98; O -0.66 -2.41 -0.29; Sn 2.53 0.58 -0.60; Sn -0.01 -1.75 -2.10; Sn 1.20 -2.56 0.67; Zn -2.41 1.20 -1.42; O 1.83 1.22 -2.39; O -0.50 1.08 3.12; O 3.42 -0.31 1.06; Sn -0.01 0.96 -3.54; Sn 0.59 -0.47 3.74; O -1.48 2.40 -2.66; O 0.80 -0.97 -3.79"}}, "barrier_to_diffusion_eV": {"r²SCAN+rVV10": 1.56, "rev-vdW-DF2": 1.56, "PBE0-D3(BJ)": 1.46, "r²SCAN": 1.54}, "the_step_across_that_top_in_r²SCAN+rVV10": {"gas's_move_Å": 1.1, "film's_largest_move_Å": 1.3, "top_above_the_minima_on_its_two_sides,_at_the_relaxations'_settings_eV": [0.04, 0.28]}}, "cell 3": {"search": "The potential tried 72 windows and relaxed 72 hops among 49 sites, in 47,875 force calls. The path repeats after 14.8 Å. DFT was run at 4 of its 11 tops, and at 12 of rival paths.", "highest_top": {"energy_above_the_free_gas_eV": {"r²SCAN+rVV10": 1.83, "rev-vdW-DF2": 1.9, "PBE0-D3(BJ)": 1.76, "r²SCAN": 1.95}, "r²SCAN+rVV10": {"it_is": "a converged saddle", "zero-point_energy_above_the_free_gas's_eV": 0.17, "gas's_wavenumbers_per_cm": [570, 730, 920, 1070, 3790], "gas's_bonds_Å": [0.768], "nearest_contacts_Å": "H···O 1.68, H···Zn 1.99, H···O 2.04, H···O 2.13, H···Zn 2.14, H···O 2.22", "gas's_Bader_charge": 0.01, "from_its_centre_to_the_untouched_film's_nearest_atom_Å": 1.66, "film's_largest_move_Å": "O 0.40", "film's_strain_energy_eV": 0.57, "film's_bonds_changed": "none", "gas's_atoms_from_its_centre_Å": "H 0.06 -0.22 -0.31; H -0.06 0.22 0.31", "film's_atoms_within_4_Å_of_that_centre": "Zn -1.90 0.06 -0.48; O -0.64 -0.66 -1.77; O 1.73 1.00 0.90; Zn 0.81 1.94 -0.63; O 0.41 -1.67 1.37; O -1.34 1.91 0.04; Sn 0.88 -0.12 2.48; O -0.98 0.66 2.59; O 1.78 -2.12 -1.25; O 1.62 1.18 -2.31; Zn -1.29 -2.64 1.29; Sn -0.15 -2.51 -2.10; Zn 1.74 -2.76 0.61; O -3.17 -0.87 0.66; Sn 2.52 -0.58 -2.28; Zn -0.13 0.43 -3.44; Sn -1.37 2.52 1.99; O -1.05 -3.38 -0.48; O -1.39 1.97 -2.63; Zn 3.56 0.33 1.11; O -3.44 0.05 -1.81; Zn 2.13 2.76 1.75; O 1.02 -1.22 -3.66"}}, "barrier_to_diffusion_eV": {"r²SCAN+rVV10": 1.47, "rev-vdW-DF2": 1.4, "PBE0-D3(BJ)": 1.45, "r²SCAN": 1.45}}, "cell 4": {"search": "The potential tried 76 windows and relaxed 59 hops among 44 sites, in 46,611 force calls. The path repeats after 10.9 Å. DFT was run at 4 of its 12 tops, and at 10 of rival paths.", "highest_top": {"energy_above_the_free_gas_eV": {"r²SCAN+rVV10": 1.61, "rev-vdW-DF2": 1.65, "PBE0-D3(BJ)": 1.54, "r²SCAN": 1.74}, "r²SCAN+rVV10": {"it_is": "a converged saddle", "zero-point_energy_above_the_free_gas's_eV": 0.16, "gas's_wavenumbers_per_cm": [360, 700, 890, 950, 4020], "gas's_bonds_Å": [0.762], "nearest_contacts_Å": "H···Zn 1.87, H···O 1.88, H···O 2.05, H···O 2.31, H···O 2.33, H···O 2.38", "gas's_Bader_charge": 0.04, "from_its_centre_to_the_untouched_film's_nearest_atom_Å": 1.38, "film's_largest_move_Å": "Zn 1.05", "film's_strain_energy_eV": 1.02, "film's_bonds_changed": {"broken": {"Zn–O": 3}, "made": {"Sn–O": 1, "Zn–O": 1}}, "gas's_atoms_from_its_centre_Å": "H -0.22 -0.26 -0.17; H 0.22 0.26 0.17", "film's_atoms_within_4_Å_of_that_centre": "Zn 0.98 0.56 -1.51; O -0.85 -1.82 0.68; O -0.56 2.14 -0.08; O 1.84 -1.22 -0.66; O -0.31 1.25 2.19; O -1.61 -0.71 -2.05; Sn -2.05 1.48 1.15; Sn 0.78 -2.84 -0.03; O 2.44 1.88 0.65; Sn 0.86 2.79 1.51; Zn -2.24 -2.19 -1.11; O 0.98 -0.43 -3.22; O 1.54 2.37 -2.01; O -3.45 1.15 -0.16; Zn 3.14 0.58 1.85; Zn -3.27 0.17 -1.79; Sn -0.28 3.43 -1.59; O 2.44 -0.95 2.83; Sn 2.26 -1.80 -2.56; O 0.83 -3.28 -2.04"}}, "barrier_to_diffusion_eV": {"r²SCAN+rVV10": 1.35, "rev-vdW-DF2": 1.29, "PBE0-D3(BJ)": 1.31, "r²SCAN": 1.35}}}, "notes_on_the_results": {"doubts": ["The gas broke up or bonded to the film in 113 of the learned potential's 956 relaxations to a site, and in r²SCAN+rVV10's runs at 9 of 48 sites and tops. Those runs are left out. Many starts force it into tight places, so that share isn't a likelihood. Such a reaction could hold it more tightly, or carry it through in another form. A path also has to go round any hop in which it reacts, which can make the barrier far higher.", "There is no value in cells 1 and 5. The film's own relaxation didn't converge.", "In cell 2, r²SCAN+rVV10 confirmed no saddle at 1 of the path's tops, and slid well aside and below the proposal there, so the value may be too low.", "The search in cell 2 stopped at its limit, so a lower path is more likely to have been missed there.", "In r²SCAN+rVV10 the gas reacts with the film on its way down from cell 3's highest top. That top is still counted, but the gas wouldn't stay whole on that path.", "At cell 3's highest top, the film's relaxation with the gas taken out failed, so that energy may include a settling of the film's own.", "The search in cell 3 stopped at its limit, so a lower path is more likely to have been missed there.", "In cell 3, 1 of r²SCAN+rVV10's relaxations to a site didn't converge, so a lower site may have been missed.", "In r²SCAN+rVV10 the gas reacts with the film on its way down from cell 4's highest top. That top is still counted, but the gas wouldn't stay whole on that path.", "At cell 4's highest top, the film's relaxation with the gas taken out failed, so that energy may include a settling of the film's own."]}, "run_times": ["r²SCAN+rVV10 relaxation and vibrations of the free gas, in VASP (2 atoms): 198 s on 16 vCPUs (AMD EPYC).", "single points in r²SCAN+rVV10, then rev-vdW-DF2, then r²SCAN, then PBE0-D3(BJ), in VASP, 10 runs (2 to 107 atoms): 162 to 9,938 s each on 16 vCPUs (AMD EPYC, Intel Xeon).", "a relaxation of the film alone, in VASP, with no result, 4 runs: 3,365 to 5,782 s each on 16 vCPUs (AMD EPYC, Intel Xeon).", "r²SCAN+rVV10 relaxation of the film alone, in VASP, 5 runs (105 atoms): 911 to 4,843 s each on 16 vCPUs (AMD EPYC, Intel Xeon).", "the search for sites and paths with the learned potential PET-MAD-S 1.6, 3 runs (107 atoms): 4,761 to 10,935 s each on 16 vCPUs (AMD EPYC, Intel Xeon).", "r²SCAN+rVV10 relaxation of the gas at a site, in VASP, 10 runs (107 atoms): 625 to 8,053 s each on 16 vCPUs (AMD EPYC, Intel Xeon).", "r²SCAN+rVV10 search for the saddle at a top, in VASP, 38 runs (107 atoms): 951 to 14,369 s each on 16 vCPUs (AMD EPYC, Intel Xeon).", "r²SCAN+rVV10 relaxations from both sides of the highest top, in VASP, 3 runs (107 atoms): 5,038 to 9,836 s each on 16 vCPUs (AMD EPYC, Intel Xeon).", "single points in r²SCAN+rVV10, in VASP, 6 runs (105 atoms): 618 to 2,712 s each on 16 vCPUs (AMD EPYC, Intel Xeon).", "r²SCAN+rVV10 vibrations of the gas in the held film, in VASP, 6 runs (107 atoms): 1,309 to 2,529 s each on 16 vCPUs (AMD EPYC, Intel Xeon)."]}